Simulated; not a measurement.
{"formula": "Ca2VIr3", "space_group": "P6_3/mmc", "property": "optical response and colour of a metal", "method": {"name": "r²SCAN", "program": "dft", "known_error": "In our tests on 21 metals, its reflectance near 633 nm missed the measured one by 4 percentage points in the median, but by 19 to 28 in copper, TiN and AuAl₂, and in an earlier test by 38 in VN."}, "notes": ["The spectrum is that of independent particles, without local fields or spin–orbit coupling. The free electrons' damping isn't calculated, but taken as 0.1 eV. The transitions between bands are smeared by 0.1 eV, and their lifetimes, which would smooth peaks and dips, are left out.", "A reflectance is a flat surface's at normal incidence, and the colour is that of its mirror reflection in daylight. They and ε are means over polarisations. The film is free-standing and has that mean ε, and the sunlight is AM1.5G. The sphere is far smaller than the wavelength, and a value for a range is a mean over photon energy. The dip is the lowest clear local minimum from 390 to 750 nm, and its place is only rough.", "The lowest plasmon is taken as the first energy at which ε₁ rises through zero with an ε₂ under 2, or under 5 if that zero is sharp. The strongest peak of energy loss can lie far higher. Over 8 eV ε₁ often grazes zero, so the plasmon can be many eV wide, and another zero could have counted. Its energy hasn't been tested against measurement."], "values": {"unscreened_plasma_energy_of_free_electrons_eV": 3.72, "least_unscreened_plasma_energy_over_polarisations_eV": 3.32, "polarisation_of_plasmon_and_onset": "along c", "lowest_plasmon_eV": 12.1, "interband_onset_eV": null, "reflectance_percent": {"450 nm": 55, "550 nm": 58, "633 nm": 62, "650 nm": 63}, "permittivity_at_633_nm": {"ε1": -6.0, "ε2": 26}, "dip_in_reflectance": {"wavelength_nm": 410, "reflectance_percent": 48}, "interband_ε2": {"0.5 eV": 53, "0.75 eV": 42, "1 eV": 38, "1.25 eV": 38, "1.5 eV": 34, "2 eV": 25, "3 eV": 13, "5 eV": 7.7}, "plasmonic_quality_−ε1/ε2_at_633_nm": 0.23, "colour_CIELAB": {"L*": 81, "a*": 0, "b*": 4, "C*": 4}, "sunlight_absorbed_by_an_opaque_piece_percent": 39, "daylight_through_a_10_nm_film_percent": 20, "width_of_hyperbolic_range_eV": 0.0, "absorption_of_a_small_sphere_in_water_um2_per_um3": {"400 to 700 nm": 15, "700 to 1350 nm": 3.9}, "mean_interband_ε2_from_800_to_2500_nm": 40}, "structure": {"cell": {"a": 5.537, "c": 7.915}, "sites": [["Ca", "4f", "1/3", "2/3", 0.0687], ["V", "2a", 0, 0, 0], ["Ir", "6h", 0.8303, 0.6606, 0.25]], "relaxed_in": "r²SCAN", "starting_structure": "a guess, made by putting other elements into another crystal's structure, and relaxing or resizing it with learned potentials"}, "ground_state": {"method": "r²SCAN", "program": "dft", "energy_above_hull_meV_per_atom": 0, "magnetic_order": "none"}, "notes_on_the_results": {"notes": ["The free electrons' plasma energy is 3.72 eV (3.3 across c and 4.4 along c). The plasmon is given for light polarised along c, where the crystal conducts best. That polarisation's ε₁ first rises through zero at 1.28 eV, but with an ε₂ of 28 that is too damped to count as a plasmon. The lowest zero that is sharp, or has little loss, is the plasmon at 12.10 eV.", "For light polarised along c, the ε₂ of the transitions between bands is already over 1 at 0.3 eV, the lowest energy that is looked at, so no onset is given. A clear window, in which it stays under 1 just above the plasmon, is looked for only where the plasmon lies under 5 eV.", "At 633 nm, depending on the polarisation, it reflects 61% across c and 64% along c, a contrast of 3 points.", "The absorption of a small sphere of it in water has no strong, clear peak between 0.5 and 5 eV, but rises to 73 μm² per μm³ by 5 eV. The sphere's plasmon needs ε₁ near −3.5 and a small ε₂.", "From 0.67 eV to 1.27 eV, ε₁ is negative for one polarisation and positive for another, and that is the widest of several such stretches. But to count as hyperbolic it has to be larger in size than ε₂ in both, and no such range is 0.05 eV wide. Within that stretch it comes nearest at 1.08 eV, where ε is 11 + 38i across c and −9.2 + 36i along c."]}, "run_times": {"this_property": ["r²SCAN single point with independent-particle optics (12 atoms, 384 k-points, 208 bands, k·p interpolation between the k-points): 2.6 min on 4 vCPUs (AMD EPYC)."]}}